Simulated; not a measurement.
{"title": "A matched pair for the selective deposition of HfO₂: HfCl₄, with BuSH as the inhibitor, on Ru(10-10) and on SiO₂", "precursor": "HfCl₄ [hafnium tetrachloride]", "inhibitor": "BuSH [butanethiol]", "series": ["Selective deposition: HfCl₄ [hafnium tetrachloride], after BuSH [butanethiol], on two surfaces. The first is each member in turn, and the second is amorphous SiO₂ with 4.1 OH per nm²"], "method": "Plane-wave PAW DFT, on periodic slabs. Learned potentials quenched any glass and proposed the poses and paths, and r²SCAN+rVV10 refined the lowest, so it gives the structures, bond lengths and charges. The other functionals' energies are single points on those structures, with hybrids only where the slab has a gap. A lower pose or path may exist, and only a few sorts of first reaction were searched. On a layer those were up to three sorts at what is left of the surface, and one attack on the inhibitor.", "known_errors": "Such calculations failed our test of whether they predict a measured selectivity. A kinetic rule, which we fixed beforehand, turned their energies into a call of growth on one surface, on the other, or with no selectivity. It was right for 22 of 50 published cases (44%), where always saying “no selectivity” is right for 25. Of the 25 selective cases it got 6 and had 3 backwards, and it called 9 of the other 25 selective. Where all the functionals agreed it was right for 19 of 38. On 24 further cases it got 11, as does that same guess. This tests the slabs, the energies and that rule together, and says nothing of any one energy's accuracy. The simpler comparisons of rates that are given here weren't tested themselves, and neither they nor the methods' agreement should be read as a forecast of whether or where a film grows. Each surface is one small, ideal patch, which is taken to stay as it is. A rate is that of the most reactive site that was found, however scarce, so a face with few such sites can seem as reactive as one with many. Steps, grain boundaries, dirt, later reactions, the precursor's decomposition in the gas and the growth of nuclei are left out, so a ratio of first steps' rates isn't a film's selectivity. This method's transition states missed our check against measurements: r²SCAN+rVV10 put 18 of 19, mostly of small molecules on silicon and metals, lower against the gas than experiments do, and was off by 0.38 eV on average (76% of their mean size, or 3.7 decades in a rate at 250 °C), and rev-vdW-DF2 by 0.30 eV (59%). A second check judged r²SCAN+rVV10's mean errors by pass marks that we fixed beforehand. Its measurements are mostly of small molecules, and its desorptions mostly of weakly bound ones, near 200 K. The 55 free-energy barriers to desorption from metals were 22% off, mostly too high, which passes, but is no better than guessing one value for all (rev-vdW-DF2 was 30% off, mostly too low, and misses). Without Au and Ag r²SCAN+rVV10's error is 32%, which would miss. The 31 on bare oxides and graphite were 18% off, which passes (rev-vdW-DF2 was 29% off, and misses). The 20 prefactors of desorption were 1.5 decades off, mostly too high, which only just passes, but is no better than guessing one value for all. The 16 free-energy barriers to a first reaction on metals were 26% off, mostly too low, which misses (rev-vdW-DF2 was 26% off, mostly too low, and misses). The 14 free-energy barriers to a layer's decomposition on metals were 51% off, mostly too high, which misses, and is no better than guessing one value for all (rev-vdW-DF2 was 50% off, and misses). The worst was four times too high, in a perfect layer that left its fragments no free site, and 3 more layers gave no value. The 10 chances that a precursor reacts at a collision were 4.2 decades off, too high in 8, which misses, and is no better than guessing one value for all (rev-vdW-DF2 was 4.0 decades off, too high in 8, and misses). About half of those references are our estimates from the dose that saturates a face, whereas the calculation is for its best site. The 12 chances that H₂ or CH₄ reacts at a collision with a metal were 1.6 decades off, too high in 12, which passes (rev-vdW-DF2 was 1.0 decades off, too high in 10, and passes). The 43 full layers' densities were 27% off, which misses. On metals the outcome was right for 42 of 43 molecules that react on heating, and 18 of 27 that leave whole, which misses. Another 5 of its slowest cases hadn't ended. No rate was checked for a precursor of Mo, Ru or Hf, on a native oxide, or for any precursor on a layer. The SiO₂ slab isn't in its lowest form. The values here count from the slab as it was prepared, unless they say otherwise.", "definitions": "Energies are electronic ones, in eV, with no zero-point term. A binding energy, a top and a reaction energy count from the surface and the molecule apart, and are negative where they lie lower. A reaction's top is its highest saddle, or what stands in for one, and its products may lie higher still. Its barrier is that top above the whole molecule's bound state, as it's given. No barrier was searched between that state and the gas or a path's start, so the desorption barrier is taken as the binding's size. A reaction's values are those of the site where its path was followed, and its product may lie lower at another. A table of the fastest reaction's rates takes each method's own fastest at each temperature. But on a layer each reaction's way in from the gas was followed too, and gives the top where it's the harder step. A layer's loss counts from the intact layer, with any co-reactant apart. It's that of one of the better-held molecules, so a weaker one may go sooner, and the last ones later. A method that has no value for it is given r²SCAN+rVV10's in the fates. Those and the uptakes are a freshly dosed layer's, before any co-reactant. A star marks what is bound to the surface, and ·H a molecule or ligand that has taken up a hydrogen.", "rates": {"about": "Rates are by transition-state theory, from each named method's energies on r²SCAN+rVV10's structures, with a value for each temperature. The spread is the range of the methods' logarithms. rev-vdW-DF2 and optB88-vdW are close kin, so their agreement shows little. Gases are ideal, with their translation, rigid rotation, symmetry number and spin. Calculated vibrations are r²SCAN+rVV10's harmonic ones, of the whole molecule and of the surface's light atoms that it engages. A small imaginary one counts as real, and any under 50 cm⁻¹ is raised to that. Vibrations from the clean face are r²SCAN+rVV10's harmonic ones for the same sort of state without the inhibitor, so they leave out any entropy that crowding takes. Estimated vibrations come from a rule of ours, which turns a gas's rigid motions into soft vibrations and is fitted to calculated ones, so their prefactors are only typical ones. On 919 calculated states, most of them outside that fit, it misses the free energy's thermal part by 12% on average (about 13-fold in a rate at 280 °C), and by far more with bulky ligands, so it's shifted to match a like calculated state where there is one. Every site is taken to cover 0.2 nm², to match the calculated one, to ignore its neighbours and to trap each molecule that strikes it while it's empty. Desorption follows from that by detailed balance. “At once” marks a constant over kT/h, about 10¹³ s⁻¹, where this theory fails and no spread is given. A reaction's rate is how fast an unreacted site is converted for good, if that were its only reaction. A product can fall back until its by-product leaves, or until a further step uses it up, which is assumed to take a second. Only the time that a site spends unreacted is counted, so a rate can exceed that step's. A reaction with no barrier, whose product lies below the bound molecule, is taken straight from the gas, with no wait as that molecule, so its rate is an upper limit. A layer's group that leaves as a molecule counts as lost only once it's in the gas. An H atom that splits off an arriving molecule on a metal is assumed not to return. The rate includes the wait for a molecule, so it can't exceed the collisions, and methods that all reach that limit may still differ on the barrier. Tunnelling, other conformers and a weakly bound molecule's free gliding are left out, so the spread isn't the whole error. These are single steps on an ideal face, and not rates of growth.", "celsius": [150, 250, 350], "pressures_Pa": {"precursor": 10, "inhibitor": 100}}, "surfaces": {"Ru(10-10)": {"is": "bare Ru(10-10)", "note": "In r²SCAN+rVV10 this slab is slightly lower with weak magnetic moments, which are probably an artefact of the functional.", "work_function_eV": {"r²SCAN+rVV10": 4.86}}, "SiO₂": {"is": "amorphous SiO₂ with 4.1 OH per nm²", "note": "This is one patch of 1.5 nm² of one glass, whose sites differ from each other and from other patches'. It has strained small rings, and hollows about 5 Å deep.", "slab's_band_edges_from_the_vacuum_eV": {"r²SCAN+rVV10": {"highest_filled": -8.15, "lowest_empty": -1.93}, "HSE06-D3(BJ)": {"highest_filled": -9.09, "lowest_empty": -1.75}}}}, "precursor_on_the_clean_surfaces": {"Ru(10-10)": {"cell": "0.92 nm², 64 atoms before the gas, 3×3 k-points and 510 eV", "whole_molecule": {"held_by": "5 bonds between its Hf and the face's Ru and 4 bonds between its Cl and the face's Ru", "shortest_distances_Å": {"its Hf to the face's Ru": 2.56, "its Cl to the face's Ru": 2.43}, "its_most_stretched_bond": "Hf–Cl, by 9%", "bader_charge_of_the_bound_molecule_e": -0.34, "binding_energy_eV": {"r²SCAN+rVV10": -4.35, "rev-vdW-DF2": -3.94, "optB88-vdW": -3.86, "spread": "0.49 eV (11%)"}, "vibrations": "calculated", "desorption": {"log10_prefactor_per_second_at_250_C": 17.6, "log10_rate_constant_per_second": {"r²SCAN+rVV10": [-33.0, -23.3, -16.8], "rev-vdW-DF2": [-28.1, -19.3, -13.4], "optB88-vdW": [-27.2, -18.6, -12.8], "spread": [5.8, 4.7, 4.0]}}}, "fastest_reaction_by_r²SCAN+rVV10_at_250_C": {"equation": "HfCl₄ → HfCl₃* + Cl*", "doubts": ["Some of these results are doubtful; see the notes after them."], "sort": "scission of its Hf–Cl bond", "lengths_at_its_top_Å": {"Hf–Cl, parting": 3.27}, "bader_charge_of_the_gas's_atoms_at_its_end_e": -0.36, "reaction_energy_eV": {"r²SCAN+rVV10": -4.16, "rev-vdW-DF2": -3.79, "optB88-vdW": -3.69, "spread": "0.47 eV (11%)"}, "vibrations": "calculated", "log10_prefactor_per_second_at_250_C": 12.8, "notes_on_the_results": {"doubts": ["By r²SCAN+rVV10 at 250 °C its product mostly falls back, so its rate rests on the assumed further step, and would be higher if that is quicker, as when its parts move apart on the metal or one of them desorbs."]}}}, "SiO₂": {"cell": "1.45 nm², 101 atoms before the gas, 1×1 k-points and 540 eV", "whole_molecule": {"held_by": "2 bonds between its Hf and the face's O and 2 hydrogen bonds between its Cl and the face's H", "shortest_distances_Å": {"its Hf to the face's O": 2.32, "its Cl to the face's H": 2.36}, "its_most_stretched_bond": "Hf–Cl, by 6%", "bader_charge_of_the_bound_molecule_e": -0.04, "binding_energy_eV": {"r²SCAN+rVV10": -1.32, "rev-vdW-DF2": -1.03, "optB88-vdW": -1.28, "HSE06-D3(BJ)": -1.36, "ωB97M-V": -1.44, "spread": "0.41 eV (31%)"}, "vibrations": "calculated", "desorption": {"log10_prefactor_per_second_at_250_C": 17.4, "log10_rate_constant_per_second": {"r²SCAN+rVV10": [3.0, 5.7, 7.6], "rev-vdW-DF2": [6.4, 8.5, 9.9], "optB88-vdW": [3.5, 6.2, 8.0], "HSE06-D3(BJ)": [2.5, 5.4, 7.3], "ωB97M-V": [1.6, 4.6, 6.7], "spread": [4.8, 3.9, 3.2]}}}, "fastest_reaction_by_r²SCAN+rVV10_at_250_C": {"equation": "O–H* + HfCl₄ → O–HfCl₃* + HCl", "sort": "exchange of its Cl with the face's O–H", "lengths_at_its_top_Å": {"O–H, parting": 1.39, "H–Cl, forming": 1.43, "Hf–O, forming": 2.1}, "reaction_energy_with_the_by_product_in_the_gas_eV": {"r²SCAN+rVV10": -0.56, "rev-vdW-DF2": -0.43, "optB88-vdW": -0.59, "HSE06-D3(BJ)": -0.66, "ωB97M-V": -0.67, "spread": "0.24 eV (43%)"}, "desorption_barrier_of_the_by_product_eV": {"r²SCAN+rVV10": 0.5, "rev-vdW-DF2": 0.4, "optB88-vdW": 0.49, "HSE06-D3(BJ)": 0.43, "ωB97M-V": 0.49, "spread": "0.10 eV (20%)"}, "vibrations": "calculated", "log10_prefactor_per_second_at_250_C": 12.5}}}, "inhibitor_on_the_clean_surfaces": {"Ru(10-10)": {"cell": "0.92 nm², 64 atoms before the gas, 3×3 k-points and 510 eV", "whole_molecule": {"held_by": "2 bonds between its S and the face's Ru", "shortest_distances_Å": {"its S to the face's Ru": 2.3}, "bader_charge_of_the_bound_molecule_e": -0.03, "binding_energy_eV": {"r²SCAN+rVV10": -2.3, "rev-vdW-DF2": -2.08, "optB88-vdW": -2.04, "spread": "0.26 eV (11%)"}, "vibrations": "calculated", "desorption": {"log10_prefactor_per_second_at_250_C": 18.4, "log10_rate_constant_per_second": {"r²SCAN+rVV10": [-8.5, -3.3, 0.1], "rev-vdW-DF2": [-5.8, -1.2, 1.9], "optB88-vdW": [-5.4, -0.8, 2.3], "spread": [3.1, 2.5, 2.2]}}}, "fastest_reaction_by_r²SCAN+rVV10_at_250_C": {"equation": "BuSH → SBu* + H*, by S–H scission", "doubts": ["Some of these results are doubtful; see the notes after them."], "sort": "scission of its S–H bond", "bader_charge_of_the_gas's_atoms_at_its_end_e": -0.54, "vibrations": "calculated", "notes_on_the_results": {"doubts": ["No barrier was found on the path to its product, so its rate is an upper limit."]}}, "other_reactions": [{"equation": "BuSH → C₄H₉S* + H*, by C–H scission"}]}, "SiO₂": {"cell": "1.45 nm², 101 atoms before the gas, 1×1 k-points and 540 eV", "whole_molecule": {"held_by": "2 hydrogen bonds between its S and the face's H", "shortest_distances_Å": {"its S to the face's H": 2.17}, "bader_charge_of_the_bound_molecule_e": 0.09, "binding_energy_eV": {"r²SCAN+rVV10": -0.94, "rev-vdW-DF2": -0.9, "optB88-vdW": -1.14, "HSE06-D3(BJ)": -1.03, "ωB97M-V": -0.94, "spread": "0.24 eV (26%)"}, "vibrations": "calculated", "desorption": {"log10_prefactor_per_second_at_250_C": 17.4, "log10_rate_constant_per_second": {"r²SCAN+rVV10": [7.6, 9.5, 10.8], "rev-vdW-DF2": [8.1, 9.9, 11.1], "optB88-vdW": [5.2, 7.5, 9.1], "HSE06-D3(BJ)": [6.5, 8.6, 10.0], "ωB97M-V": [7.6, 9.5, 10.8], "spread": [2.9, 2.4, 2.0]}}}, "fastest_reaction_by_r²SCAN+rVV10_at_250_C": {"equation": "OH* + BuSH → SBu* + H₂O", "sort": "condensation of its S–H with the face's O–H group", "lengths_at_its_top_Å": {"S–H, parting": 1.68, "Si–O, parting": 1.74, "H–O, forming": 1.16, "Si–S, forming": 2.47}, "desorption_barrier_of_the_by_product_eV": {"r²SCAN+rVV10": 0.2, "rev-vdW-DF2": 0.06, "optB88-vdW": 0.13, "HSE06-D3(BJ)": 0.06, "ωB97M-V": 0.17, "spread": "0.14 eV (70%)"}, "vibrations": "calculated", "log10_prefactor_per_second_at_250_C": 11.9}, "other_reactions": [{"equation": "BuSH → SBu* + H*, by S–H scission, opening one of the face's Si–O bonds", "notes_on_the_results": {"doubts": ["At 250 °C its product mostly falls back.", "A path with a saddle 0.12 eV lower was passed over, for its poorer product or its other stages."]}}]}}, "inhibitor_layers": {"Ru(10-10)": {"form": "a layer of C₄H₉S from BuSH, held by S–Ru bonds (BuSH → C₄H₉S* + ½ H₂)", "doubts": ["Some of these results are doubtful; see the notes after them."], "molecules_in_the_cell": 6, "molecules_per_nm2": 6.5, "height_Å": 7.5, "bonds_to_the_face": {"S–Ru": {"for_each_molecule": 3.0, "mean_Å": 2.38}}, "share_of_the_face_hidden_from_above": 1.0, "widest_opening_from_above_Å": 0.1, "widest_opening_with_one_missing_Å": 1.0, "energy_of_adding_the_first_eV": {"r²SCAN+rVV10": -2.8, "rev-vdW-DF2": -2.6, "optB88-vdW": -2.61, "spread": "0.20 eV (7%)"}, "loss_by_heat": {"equation": "C₄H₉S* → C₄H₉* + S*", "doubts": ["Some of these results are doubtful; see the notes after them."], "reaction_energy_eV": {"r²SCAN+rVV10": 0.09, "rev-vdW-DF2": 0.07, "optB88-vdW": 0.07, "spread": "0.02 eV"}, "vibrations": "calculated and estimated", "log10_rate_of_crossing_its_top_per_molecule_per_second": {"r²SCAN+rVV10": [4.5, 6.3, 7.5], "rev-vdW-DF2": [5.8, 7.3, 8.4], "optB88-vdW": [6.4, 7.8, 8.8], "spread": [1.9, 1.5, 1.3]}, "notes_on_the_results": {"doubts": ["By r²SCAN+rVV10 at 250 °C its product mostly falls back, so its rate of crossing is an upper limit on its decomposing by this path.", "A stretch of its way has no located saddle, and a higher one may lie there.", "One of its bonds parts where no saddle was located, so its saddle is that of another stage.", "In C₄H₉S* → C₄H₉* + S* nothing was followed to the gas. Its products lie where the path ended, which may be far above their lowest places. So the molecule may decompose nearly as fast as it crosses that top.", "The layer is crowded, in that its weakest molecule gains 1.6 eV less than a lone one in r²SCAN+rVV10. Any one molecule's loss can relieve that, so a fast loss may only thin the layer."]}}, "notes_on_the_results": {"doubts": ["The single point of the cell with 4 molecules lies 0.16 eV below its relaxation's last energy, so the two are in unlike electronic states.", "The program warned of the layer with a hole (unconfirmed state)."]}}, "SiO₂": {"form": "a layer of C₄H₉S from BuSH, held by S–Si bonds, in place of some of the face's OH (BuSH + OH* → C₄H₉S* + H₂O)", "molecules_in_the_cell": 5, "molecules_per_nm2": 3.4, "height_Å": 3.5, "bonds_to_the_face": {"S–Si": {"for_each_molecule": 1.0, "mean_Å": 2.11}}, "share_of_the_face_hidden_from_above": 0.94, "widest_opening_from_above_Å": 1.6, "widest_opening_with_one_missing_Å": 2.4, "face's_protons_left_in_the_cell": {"O–H": 1}, "energy_of_adding_the_first_eV": {"r²SCAN+rVV10": 0.24, "rev-vdW-DF2": 0.19, "optB88-vdW": 0.06, "HSE06-D3(BJ)": 0.06, "ωB97M-V": 0.2, "spread": "0.18 eV (75%)"}, "notes_on_the_results": {"doubts": ["By r²SCAN+rVV10 this form wouldn't be taken up in 100 s at 100 Pa and then stay for a second, between 100 and 300 °C, so the layer may not form.", "At 200 °C, with the inhibitor at 100 Pa and what it gives off at 0.1 Pa, this layer's free energy is about 1.7 eV a cell above that of the clean face, by r²SCAN+rVV10 and a lone molecule's thermal terms. So it would fill only with more of the inhibitor, or less of that gas."]}}}, "precursor_on_a_full_layer": {"Ru(10-10)": {"note": "These take the layer as given, though r²SCAN+rVV10 doesn't show it to stay at 150 or 250 or 350 °C.", "cell": "0.92 nm², with 148 atoms in the slab and its layer, 3×3 k-points and a cutoff of 510 eV", "whole_molecule": {"held_by": "no bond or hydrogen bond, going by distances", "shortest_distances_Å": {"its Hf to an inhibitor's H": 3.25}, "height_of_its_Hf_above_the_undisturbed_layer's_highest_heavy_atom_Å": 3.5, "bader_charge_of_the_bound_molecule_e": -0.03, "binding_energy_eV": {"r²SCAN+rVV10": -0.34, "rev-vdW-DF2": -0.3, "optB88-vdW": -0.46, "spread": "0.16 eV (47%)"}, "vibrations": "estimated", "desorption": {"log10_rate_constant_per_second": {"r²SCAN+rVV10": ["at once", "at once", "at once"], "rev-vdW-DF2": ["at once", "at once", "at once"], "optB88-vdW": [12.3, "at once", "at once"]}}}}, "SiO₂": "It wasn't calculated, since this layer isn't shown to stay at any of these temperatures, by any of the methods."}, "precursor_on_a_layer_with_one_molecule_missing": {"Ru(10-10)": {"note": "These take the layer as given, though r²SCAN+rVV10 doesn't show it to stay at 150 or 250 or 350 °C.", "cell": "0.92 nm², with 134 atoms in the slab and its layer, 3×3 k-points and a cutoff of 510 eV", "whole_molecule": {"held_by": "no bond or hydrogen bond, going by distances", "shortest_distances_Å": {"its Hf to an inhibitor's H": 2.87}, "height_of_its_Hf_above_the_undisturbed_layer's_highest_heavy_atom_Å": 2.2, "bader_charge_of_the_bound_molecule_e": -0.03, "binding_energy_eV": {"r²SCAN+rVV10": -0.45, "rev-vdW-DF2": -0.37, "optB88-vdW": -0.57, "spread": "0.20 eV (44%)"}, "vibrations": "estimated", "desorption": {"log10_rate_constant_per_second": {"r²SCAN+rVV10": [12.5, "at once", "at once"], "rev-vdW-DF2": ["at once", "at once", "at once"], "optB88-vdW": [11.0, 12.0, 12.7]}}}, "notes_on_the_results": {"doubts": ["The search met a form of the layer that lies 0.36 eV below the one that it was given, and its energies count from that."]}}, "SiO₂": "It wasn't calculated, since this layer isn't shown to stay at any of these temperatures, by any of the methods."}, "comparison": {"about": "These are calculated steps on ideal slabs, and no forecast of whether or where a film grows, even where the methods agree. A rule that we built on such steps called 22 of 50 published cases of selective deposition rightly (44%), where always saying “no selectivity” gets 25. What follows comes from the same states as the rates above. The precursor's uptake is how often an empty site gains it for at least a second. Where the bound molecule stays that long, every collision is assumed to count, less any that a calculated saddle before that state turns back. Otherwise it's the collisions times the chance of its likeliest reaction that leaves its central atom there. It has a range where a product can fall back or carry that atom off, or where the whole molecule, if it ignored its neighbours, would fill most sites but leaves within a second, as the further step that uses that state up takes a second or no time. Where r²SCAN+rVV10 has a by-product leave within that second, its calculated exit is the further step, and gives no range. By our own criterion the inhibitor stays where a lone molecule takes the layer's form within 100 s at 100 Pa, and then can't return to the gas within a second. A form that loses an H to a metal, or an acidic one to a bare metallic nitride's N or a metal's adsorbed O (whose hop to the metal is assumed), stays instead unless it's over 0.2 eV uphill in free energy, with that H adsorbed or gone as H₂ at 0.1 Pa, and always where we lack the H's energy. The layer is then taken to be complete, unless heat removes one of its molecules, or takes one over the top of a scission on a metal (other than a β hydrogen's), within a second, which may only thin it, and the precursor then has no rate. Nor has it where a form that wouldn't last crosses such a top, or loses one of two fragments other than H, sooner than it returns to the gas. Otherwise, where no form stays the surface is taken to be clean, though a few molecules may still break there, and where only another form does, whose layer wasn't calculated, the precursor has no rate. A layer is full by our own cut-off on what a further molecule gains, and a missing molecule's site is as it was before the inhibitor came. Further bonds, cross-links and reactions of a molecule's leftover ligands are left out, and only a few sorts of loss were searched. A form that has given off a by-product is assumed not to return, though on a hydroxylated oxide it might, by taking a neighbouring OH's proton.", "the_inhibitor's_fate": {"Ru(10-10)": {"r²SCAN+rVV10": ["thins or decomposes", "thins or decomposes", "thins or decomposes"], "rev-vdW-DF2": ["thins or decomposes", "thins or decomposes", "thins or decomposes"], "optB88-vdW": ["thins or decomposes", "thins or decomposes", "thins or decomposes"]}, "SiO₂": {"r²SCAN+rVV10": ["reacts too slowly to stay", "reacts too slowly to stay", "reacts too slowly to stay"], "rev-vdW-DF2": ["reacts too slowly to stay", "reacts too slowly to stay", "reacts too slowly to stay"], "optB88-vdW": ["reacts too slowly to stay", "reacts too slowly to stay", "reacts too slowly to stay"], "HSE06-D3(BJ)": ["reacts too slowly to stay", "reacts too slowly to stay", "reacts too slowly to stay"], "ωB97M-V": ["reacts too slowly to stay", "reacts too slowly to stay", "reacts too slowly to stay"]}}, "log10_of_the_precursor's_uptake_on_Ru(10-10)_over_that_on_SiO₂": {"without the inhibitor": {"r²SCAN+rVV10": [0.0, 0.0, 0.0], "rev-vdW-DF2": [0.1, 0.4, 1.0], "optB88-vdW": [0.0, 0.0, 0.1], "spread": [0.1, 0.4, 1.0]}}, "at_250_C": {"the inhibitor": "By r²SCAN+rVV10, on Ru(10-10) the inhibitor thins or decomposes, and on SiO₂ it reacts too slowly to stay. On Ru(10-10) heat breaks up a better-held molecule of the layer in very roughly 10^-6 s (C₄H₉S* → C₄H₉* + S*, +0.1 eV), though its fragments may rejoin. What that leaves can differ from the calculated gap.", "without the inhibitor": "By r²SCAN+rVV10, on Ru(10-10) the precursor binds by 4.4 eV and stays, and is assumed to be taken up at every collision, which is an upper limit, as any barrier on its way in is left out. On SiO₂ the precursor is taken up by reacting (O–H* + HfCl₄ → O–HfCl₃* + HCl), at about 10^4 s⁻¹. Its calculated uptake is within tenfold on the two by all 3 methods. It's over 1 s⁻¹ on both by all 3 methods."}}, "run_times": {"about": "Measured hours of all the calculations that this pair draws on, most of which other records share. A card is a GPU.", "programs": ["dft", "dft", "PET-MAD-S 1.6.0", "simple-dftd3 1.7"], "r²SCAN+rVV10": {"core_hours": 2151.73}, "rev-vdW-DF2": {"core_hours": 108.64}, "optB88-vdW": {"core_hours": 104.7}, "HSE06-D3(BJ)": {"core_hours": 0.25, "card_hours": 0.11}, "ωB97M-V": {"core_hours": 0.73, "card_hours": 0.2}, "searches, and other runs": {"core_hours": 357.77, "card_hours": 0.18}}}